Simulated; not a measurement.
{"formula": "CuZnP2O7", "space_group": "P-1", "property": "magnetic ground state among collinear orders", "method": {"name": "r²SCAN", "program": "dft", "known_error": "On insulators without a U in our tests, it told rightly whether a magnet has a net moment or is an antiferromagnet in 124 of 135, missed measured ordered moments by 0.4 μB on average, and gave an order to 9 of 22 that really have none. Its competing phases and elements may have used any of our builds. Put on one zero, their energies agreed within 0.13 meV per atom in nine of ten, but about one magnetic run in fifty ended in another state."}, "notes": ["The moments are spins alone, and a site's is that within a sphere whose radius is about 0.4 of its atom's shortest bond.", "A label such as O1 counts that element's sites, in the structure's order."], "caution": "Some of these results are doubtful; see the notes after them.", "structure": {"cell": {"a": 5.367, "b": 6.313, "c": 7.467, "alpha": 98.64, "beta": 88.46, "gamma": 108.08}, "sites": [["Cu", "2i", 0.2231, 0.1591, 0.3219], ["Zn", "2i", 0.1741, 0.6576, 0.8542], ["P", "2i", 0.273, 0.1973, 0.8805], ["P", "2i", 0.3198, 0.6896, 0.4092], ["O", "2i", 0.1028, 0.9516, 0.8219], ["O", "2i", 0.1039, 0.3505, 0.9265], ["O", "2i", 0.145, 0.4516, 0.333], ["O", "2i", 0.1959, 0.8687, 0.3915], ["O", "2i", 0.414, 0.6969, 0.6032], ["O", "2i", 0.4154, 0.2727, 0.7006], ["O", "2i", 0.4662, 0.2153, 0.0284]], "relaxed_in": "r²SCAN", "starting_structure": "a calculated one from the Materials Project"}, "values": {"magnetic_order": "antiferromagnetic", "kind_of_order_is_decided_in_this_method": true, "net_moment_μB_per_formula_unit": 0.0, "site_moments_μB": {"Cu": [0.72, -0.72], "O1": [0.05, -0.05], "O3": [0.05, -0.05], "O4": [0.03, -0.03], "O5": [0.05, -0.05]}, "list_of_orders": [{"order": "the ground state's order (spins opposed in none of the Cu–Cu pairs at 3.89 Å, none at 4.85 Å, all at 5.07 Å and none at 5.25 Å)", "energy_meV_per_magnetic_atom": -9.5}, {"order": "spins opposed in all of the Cu–Cu pairs at 3.89 Å, none at 4.85 Å, all at 5.07 Å and none at 5.25 Å", "energy_meV_per_magnetic_atom": -9.4}, {"order": "spins opposed in all of the Cu–Cu pairs at 3.89 Å, none at 4.85 Å, all at 5.07 Å and all at 5.25 Å", "energy_meV_per_magnetic_atom": -9.4}, {"order": "spins opposed in none of the Cu–Cu pairs at 3.89 Å, none at 4.85 Å, all at 5.07 Å and all at 5.25 Å", "energy_meV_per_magnetic_atom": -9.4}, {"order": "parallel spins", "energy_meV_per_magnetic_atom": 0}]}, "ground_state": {"method": "r²SCAN", "program": "dft", "energy_above_hull_meV_per_atom": 0}, "notes_on_the_results": {"notes": ["By their coarse meshes of k-points, the list's energies can be several meV off.", "The crystal's relaxation moved far from the starting structure.", "Spins are parallel out to 4.85 Å, and opposed in all of the Cu–Cu pairs at 5.07 Å and in none at 5.25 Å. The spins form alternating (1 −1 0) layers, 4.6 Å apart.", "This is the lowest state found from 17 collinear starts. The list's distances and energies, per Cu, are from rougher runs with fewer k-points, on the structure relaxed from parallel spins. With the full k-points, and relaxed only where that promised a gain, this state lies 9.4 meV per Cu below parallel spins. Relaxing this order promised next to no gain, so its structure is the one to which the parallel start relaxed. The list leaves out further states, from −5.3 up.", "Without a U, the gap in r²SCAN of a compound with moments on an open d shell can be several times too narrow."]}}